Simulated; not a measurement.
{"formula": "Lu2FeS4", "space_group": "Fd-3m", "property": "magnetic ordering temperature, exchange couplings and magnons", "method": {"name": "r²SCAN linear response, with a classical Monte Carlo", "program": "The DFT code and UppASD 6.0.2", "known_error": "On insulators it came within a fifth of the measured ordering temperature for 10 of 16 in our first test, but within a quarter for only 3 of 11 in a second, where it gave 0.5 to 5 times the measured one."}, "notes": ["These values belong to the calculated collinear order, which may well not be the real one, and another order would have others.", "The spins are turned slightly, with all the electrons free to relax, and the energy is mapped on E = −Σ J e·e over pairs of unit vectors, so a positive J favours parallel spins.", "The response is on a k-mesh of 54 points, with 292 empty bands and a smearing of 0.05 eV.", "The model leaves out anisotropy, which can hold a collinear order against a small gain.", "The Curie–Weiss temperature is much rougher than an ordering temperature, and can have the wrong sign where couplings compete.", "A coupling's neighbours are the number of such pairs that an atom of its first site has, on average.", "With the same couplings, quantum spins S would have mean-field and Curie–Weiss temperatures (S + 1)/S times as large as these classical ones.", "For Cr, Mn, Fe and Ni, r²SCAN's couplings are about 1.1 to 1.7 times too strong (judging by Alaei et al., arXiv:2504.15764). Classical spins order too low, which partly hides that in the temperature.", "The remaining notes are on the crystal's structure and ground state.", "r²SCAN can choose the wrong magnetic order, or give one to a crystal that really has none."], "caution": "Some of these results are doubtful; see the notes after them.", "structure": {"origin_choice": 2, "cell": {"a": 10.797}, "sites": [["Lu", "16c", 0, 0, 0], ["Fe", "8b", 0.375, 0.375, 0.375], ["S", "32e", 0.2474, 0.2474, 0.2474]], "relaxed_in": "r²SCAN", "starting_structure": "a measured one from the Crystallography Open Database"}, "values": {"neel_temperature_K": null, "mean_field_temperature_K": null, "curie_weiss_temperature_K": -59, "model_keeps_the_order": false, "magnon_bandwidth_meV": null, "mean_spins_with_what_they_induce_μB": {"Fe": 3.98}, "chief_couplings": [{"pair": "Fe–Fe", "distance_Å": 4.68, "neighbours": 4, "spins": "half opposed", "J_meV": 0.14}, {"pair": "Fe–Fe", "distance_Å": 7.63, "neighbours": 4, "spins": "parallel", "J_meV": -1.57}, {"pair": "Fe–Fe", "distance_Å": 7.63, "neighbours": 8, "spins": "opposed", "J_meV": -0.85}, {"pair": "Fe–Fe", "distance_Å": 8.95, "neighbours": 4, "spins": "half opposed", "J_meV": -0.45}, {"pair": "Fe–Fe", "distance_Å": 8.95, "neighbours": 8, "spins": "half opposed", "J_meV": -0.23}]}, "ground_state": {"method": "r²SCAN", "program": "dft", "energy_above_hull_meV_per_atom": 49, "magnetic_order": "antiferromagnetic"}, "notes_on_the_results": {"notes": ["In this calculation it is an insulator. That is judged on a k-mesh, between whose points so narrow a gap may close.", "All of one atom's couplings add up to: Fe +0.52 meV. In such a sum each counts as positive where it favours this order. The model fades them out between 7 and 14 Å, and each sum is of the faded ones, though the chief couplings are given whole. Pairs that the crystal's symmetry relates have different couplings in this order, which no Heisenberg model on a rigid lattice would give. One cause may be that the order strains the cell, so that the pairs' lengths differ from those listed by up to 0.04 Å. The couplings are therefore averaged, and then add up to: Fe +4.22 meV. In the model, parallel spins lie 9.7 meV per spin above this order, with the structure held.", "Cooled in UppASD, the model ends in a spiral or canted state, 0.16 meV per spin below this order. That gain is 7.1% of the cooled state's energy. In that state the Fe–Fe pairs at 7.63 Å that are opposed in this order have a mean cosine of −0.11, and the Fe–Fe pairs at 7.63 Å that are parallel in this order have a mean cosine of −0.71. That is for the averaged couplings. With those that were calculated, a small turn lowers this order's energy markedly, so a canted state or another order may lie lower.", "In a classical Monte Carlo (UppASD) the cooled state orders at 5.7 K, against 17 K in mean field. Since that state isn't the collinear order that was calculated, neither of its temperatures is given as a value. Couplings from small turns may not hold so far from the calculated order, so they suggest only that turning some spins would lower it. Many other orders have almost the same energy, and the order in which the simulated sample began may only be frozen in, so the Monte Carlo's figure is an upper bound.", "In our tests this response put near neighbours' couplings up to about 4 meV too far in favour of the order that it started from. With couplings as weak as these, that can decide whether the order is stable, and raise its temperature and its magnons' energies and speeds.", "The remaining notes are on the crystal's structure and ground state.", "In its magnetic order, a distortion strains the crystal by up to 0.6% and shifts atoms by up to 0.02 Å, which is averaged out in the structure that is given.", "Without a U, the gap in r²SCAN of a compound with moments on an open d shell can be several times too narrow."]}, "run_times": {"this_property": ["r²SCAN single point (28 atoms, 24 k-points, spin-polarised, light settings): 14 s on 16 vCPUs (AMD EPYC).", "r²SCAN single point with exchange couplings (28 atoms, 54 k-points, spin-polarised): 11 min on 16 vCPUs (AMD EPYC).", "UppASD, classical Heisenberg Monte Carlo temperature scan with the model's ground state (4 spins and 156 couplings per cell, supercells of some thousands of spins): 36 s on 16 vCPUs (Intel Xeon).", "Together these used 3.2 vCPU-hours."]}}